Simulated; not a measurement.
{"material": "amorphous Ga₂Si₂O₇ on InGaAs₂", "family": "amorphous insulators on silicon, germanium and other cubic channels", "design": {"channel": "InGaAs2", "host": "Si", "guest": "Ga", "share": 0.5, "nitrogen": 0}, "what": "one periodic stack of amorphous Ga₂Si₂O₇ and InGaAs₂(001), with two interfaces", "formula": "Ga54In24As40O117Si30", "method": "A stack is periodic, with two abrupt interfaces on InGaAs₂(001), and has no native oxide, interlayer, hydrogen or fixed charge. Both of the channel's faces end in Ga and In. The insulator has just enough extra anions to take the electrons of the faces' cut bonds. The channel is an unstrained, ordered cell of eight atoms, and not a random alloy. The insulator was melted and quenched between the faces by the learned potential PET-MAD, with every mass set to 25 u, under restraints that keep the channel whole, its back bonds free of anions, the anions apart and the film unpolarised. Then r²SCAN relaxed it for up to about eight steps at one k-point, with the channel's inner planes held, and lined up the two sides by the potentials at their atoms. The insulator's edges are medians over 6 cells of the glass alone, which PET-MAD quenched and r²SCAN relaxed. They are from PBE0 with 1/ε∞ of exact exchange, in one snapshot of PET-MAD's zero-point and 300 K vibrations. The channel's edges are HSE06's at r²SCAN's lattice, with the valence edge raised as spin–orbit coupling raises r²SCAN's. The code is our DFT code, but for the channel's lattice and spin–orbit shift and the glass's ε∞, which are VASP's.", "check_against_measurements": {"summary": "This method failed its check, against internal photoemission from one group on 12 channels and photoemission from seven groups on silicon. Between channels, a change in the insulator's conduction edge over the channel's valence edge was 0.68 eV off (root mean square), where 0.5 was allowed and predicting no change gives 0.70. A change of insulator was 0.69 eV off for electrons, against 0.64, and 0.87 for holes, against 0.92. Without silica, both were about twice as far off as predicting no change. Against internal photoemission, the conduction edges of insulators other than silica lay 0.5 eV too low on silicon, on average, and 0.5 eV too high on germanium. Barriers for holes were 0.7 eV too high on average, and Al₂O₃'s and HfO₂'s on silicon 0.9 to 2.3 eV too high. Nine of the alloy channels weren't compared, SiGe among them. The channel's gap, which the barrier for electrons subtracts, is unchecked, as are the density, the permittivity and the bonds.", "properties": {}}, "caveats": ["The potential feels no long-range field, and it sets where the ions near the interface end up, and so the interface's dipole. Melting eight pairs again in r²SCAN moved their mean barriers by up to 0.7 eV, and the standard errors leave that out.", "A stack has a gap if r²SCAN gives it over 0.3 eV at its one k-point. The others are averaged in, and the mean is unsound if they are the majority.", "By our own rule, a cell is partly crystallised if its cations' strongest Bragg peak is over half a perfect crystal's. Glassy ones have 0.15 to 0.4 of it, and some lie between.", "The hybrid's gaps of these glasses can miss those of real films by about 2 eV either way. Silica's is 9.9 eV against a measured 8.9 (Afanas'ev and Stesmans, 2000)."], "this_stack": {"electron_barrier_ev": 1.878, "hole_barrier_ev": 4.439, "r2scan_gap_at_one_k_point_ev": 1.382}, "mean_of_all_stacks": {"electron_barrier_ev": 2.518, "hole_barrier_ev": 3.799, "percent_with_a_gap": 100.0}, "partly_crystallised": false, "strongest_bragg_peak_of_the_cations": 0.191, "mean_atom_of_the_channel_faces": {"bonds_to_insulator_anions": 2.312, "bonds_to_insulator_cations": 0.125, "bonds_along_the_face": 0.0, "share_with_under_four_bonds": 0.062}, "largest_force_left_ev_angstrom": 0.045, "quench_ps": 13.8, "structure_from_learned_potential": {"lattice_angstrom": [[11.782, 0.0, 0.0], [0.0, 11.782, 0.0], [0.0, 0.0, 34.385]], "sites_fractional": [["Ga", 0.0045, 0.9935, 0.4217], ["In", 0.242, 0.2525, 0.4247], ["Ga", 0.0158, 0.49, 0.4236], ["In", 0.2302, 0.737, 0.4193], ["Ga", 0.5517, 0.0469, 0.424], ["In", 0.7652, 0.264, 0.4297], ["Ga", 0.4649, 0.4877, 0.4301], ["In", 0.7824, 0.7602, 0.4339], ["As", 0.1121, 0.3624, 0.3785], ["As", 0.3927, 0.1307, 0.3873], ["As", 0.114, 0.8748, 0.3786], ["As", 0.3938, 0.6328, 0.3838], ["As", 0.6074, 0.377, 0.3891], ["As", 0.8843, 0.1291, 0.3855], ["As", 0.6249, 0.8739, 0.3917], ["As", 0.8943, 0.6304, 0.3852], ["Ga", 0.9934, 0.2439, 0.3397], ["In", 0.2572, 0.0039, 0.3426], ["Ga", 0.9972, 0.7485, 0.3399], ["In", 0.2545, 0.5031, 0.3437], ["Ga", 0.5038, 0.2569, 0.3424], ["In", 0.7501, 0.9993, 0.3436], ["Ga", 0.5053, 0.7562, 0.3429], ["In", 0.749, 0.5035, 0.3459], ["As", 0.1151, 0.125, 0.2998], ["As", 0.385, 0.375, 0.2998], ["As", 0.1151, 0.625, 0.2998], ["As", 0.385, 0.875, 0.2998], ["As", 0.6151, 0.125, 0.2998], ["As", 0.885, 0.375, 0.2998], ["As", 0.6151, 0.625, 0.2998], ["As", 0.885, 0.875, 0.2998], ["Ga", 0.0, 0.0, 0.257], ["In", 0.25, 0.25, 0.257], ["Ga", 0.0, 0.5, 0.257], ["In", 0.25, 0.75, 0.257], ["Ga", 0.5, 0.0, 0.257], ["In", 0.75, 0.25, 0.257], ["Ga", 0.5, 0.5, 0.257], ["In", 0.75, 0.75, 0.257], ["As", 0.1151, 0.375, 0.2142], ["As", 0.385, 0.125, 0.2142], ["As", 0.1151, 0.875, 0.2142], ["As", 0.385, 0.625, 0.2142], ["As", 0.6151, 0.375, 0.2142], ["As", 0.885, 0.125, 0.2142], ["As", 0.6151, 0.875, 0.2142], ["As", 0.885, 0.625, 0.2142], ["Ga", 0.0, 0.25, 0.1713], ["In", 0.25, 0.0, 0.1713], ["Ga", 0.0, 0.75, 0.1713], ["In", 0.25, 0.5, 0.1713], ["Ga", 0.5, 0.25, 0.1713], ["In", 0.75, 0.0, 0.1713], ["Ga", 0.5, 0.75, 0.1713], ["In", 0.75, 0.5, 0.1713], ["As", 0.1151, 0.125, 0.1285], ["As", 0.385, 0.375, 0.1285], ["As", 0.1151, 0.625, 0.1285], ["As", 0.385, 0.875, 0.1285], ["As", 0.6151, 0.125, 0.1285], ["As", 0.885, 0.375, 0.1285], ["As", 0.6151, 0.625, 0.1285], ["As", 0.885, 0.875, 0.1285], ["Ga", 0.9962, 0.0019, 0.0887], ["In", 0.2457, 0.2546, 0.0846], ["Ga", 0.9964, 0.5044, 0.0862], ["In", 0.2443, 0.7583, 0.0849], ["Ga", 0.4941, 0.0086, 0.0843], ["In", 0.7342, 0.2667, 0.086], ["Ga", 0.5009, 0.4981, 0.0881], ["In", 0.7478, 0.7566, 0.0845], ["As", 0.1132, 0.3871, 0.041], ["As", 0.3909, 0.1482, 0.0411], ["As", 0.1131, 0.8974, 0.0435], ["As", 0.3799, 0.615, 0.0488], ["As", 0.6112, 0.3962, 0.0404], ["As", 0.8746, 0.1272, 0.0521], ["As", 0.6082, 0.8812, 0.0419], ["As", 0.8977, 0.6381, 0.0419], ["Ga", 0.9641, 0.2714, 0.0122], ["In", 0.2546, 0.0222, 0.0021], ["Ga", 0.0448, 0.7434, 0.0016], ["In", 0.2605, 0.5017, 0.996], ["Ga", 0.5137, 0.2638, 0.9893], ["In", 0.739, 0.0266, 0.0042], ["Ga", 0.4939, 0.736, 0.0068], ["In", 0.726, 0.5608, 0.0023], ["O", 0.3618, 0.9278, 0.5924], ["O", 0.1771, 0.6759, 0.8204], ["O", 0.3134, 0.4325, 0.4371], ["O", 0.4547, 0.8778, 0.6598], ["Si", 0.3425, 0.1194, 0.9154], ["O", 0.4004, 0.4671, 0.6915], ["O", 0.6822, 0.1914, 0.748], ["O", 0.8554, 0.3893, 0.7792], ["Si", 0.877, 0.7517, 0.7887], ["Ga", 0.1681, 0.0802, 0.4987], ["Ga", 0.7323, 0.6958, 0.5197], ["O", 0.6375, 0.2993, 0.9497], ["Si", 0.6425, 0.7924, 0.7483], ["O", 0.8906, 0.1115, 0.7598], ["Ga", 0.066, 0.746, 0.9123], ["O", 0.0926, 0.4403, 0.4744], ["O", 0.6628, 0.9155, 0.7226], ["Si", 0.2601, 0.9192, 0.5613], ["O", 0.619, 0.6148, 0.5406], ["Ga", 0.5183, 0.4609, 0.6571], ["Si", 0.3397, 0.2935, 0.5095], ["O", 0.5628, 0.9681, 0.8485], ["Ga", 0.0328, 0.3811, 0.5186], ["Si", 0.9456, 0.9311, 0.8522], ["O", 0.8557, 0.6853, 0.5536], ["Ga", 0.9706, 0.7684, 0.6489], ["Ga", 0.0457, 0.6128, 0.8357], ["O", 0.0354, 0.5566, 0.5708], ["O", 0.1947, 0.6801, 0.9881], ["O", 0.1132, 0.3484, 0.5619], ["O", 0.4585, 0.5592, 0.6219], ["Ga", 0.2863, 0.3915, 0.6708], ["Si", 0.7418, 0.1875, 0.5881], ["O", 0.5285, 0.5193, 0.9235], ["O", 0.1843, 0.1978, 0.6094], ["Ga", 0.6111, 0.2277, 0.5032], ["Ga", 0.121, 0.2116, 0.9269], ["Ga", 0.8674, 0.9182, 0.4972], ["O", 0.4793, 0.7979, 0.8923], ["Ga", 0.9822, 0.501, 0.6767], ["O", 0.0622, 0.4973, 0.7959], ["O", 0.8358, 0.3471, 0.993], ["Si", 0.3068, 0.3238, 0.8612], ["O", 0.0045, 0.8298, 0.8741], ["Si", 0.0709, 0.799, 0.7325], ["Ga", 0.2009, 0.1349, 0.6614], ["O", 0.138, 0.9407, 0.5848], ["O", 0.0316, 0.026, 0.8331], ["Ga", 0.5474, 0.9637, 0.7946], ["O", 0.0683, 0.9413, 0.7447], ["O", 0.07, 0.735, 0.6081], ["O", 0.0037, 0.1364, 0.901], ["O", 0.4212, 0.5147, 0.5503], ["O", 0.8971, 0.4732, 0.5247], ["O", 0.6505, 0.1557, 0.8842], ["O", 0.4083, 0.3721, 0.8891], ["O", 0.6247, 0.7132, 0.7075], ["Si", 0.7796, 0.4236, 0.6307], ["O", 0.5268, 0.3101, 0.6447], ["Si", 0.4636, 0.2009, 0.6614], ["Ga", 0.6061, 0.1178, 0.9345], ["Si", 0.3619, 0.5257, 0.5921], ["O", 0.9039, 0.6584, 0.8204], ["Ga", 0.7315, 0.2823, 0.8718], ["Si", 0.4981, 0.5911, 0.5199], ["O", 0.8382, 0.2796, 0.9187], ["O", 0.4098, 0.6993, 0.96], ["O", 0.2542, 0.2092, 0.4836], ["Si", 0.5369, 0.1919, 0.7479], ["O", 0.3119, 0.4847, 0.7711], ["O", 0.9157, 0.8831, 0.616], ["Ga", 0.0785, 0.0859, 0.5937], ["O", 0.6561, 0.1867, 0.5518], ["O", 0.8453, 0.0674, 0.5062], ["Si", 0.6618, 0.5187, 0.9051], ["Ga", 0.0111, 0.8424, 0.5726], ["O", 0.4373, 0.7149, 0.5146], ["O", 0.25, 0.6064, 0.5918], ["O", 0.6791, 0.5103, 0.6539], ["O", 0.2706, 0.9996, 0.6588], ["Ga", 0.8013, 0.964, 0.6411], ["O", 0.7495, 0.4839, 0.9426], ["O", 0.2161, 0.7792, 0.9204], ["O", 0.7115, 0.3357, 0.4834], ["O", 0.2328, 0.1067, 0.946], ["O", 0.9517, 0.751, 0.7491], ["O", 0.3274, 0.2349, 0.6683], ["O", 0.2728, 0.0131, 0.5281], ["O", 0.0536, 0.1083, 0.5404], ["Si", 0.7647, 0.3468, 0.9536], ["Ga", 0.8104, 0.2443, 0.7792], ["O", 0.6851, 0.4261, 0.8722], ["Si", 0.119, 0.6043, 0.6044], ["Si", 0.9802, 0.4306, 0.7651], ["O", 0.7133, 0.8213, 0.6471], ["O", 0.2934, 0.519, 0.933], ["Ga", 0.7297, 0.6635, 0.6674], ["O", 0.0506, 0.8406, 0.6864], ["Ga", 0.2034, 0.5954, 0.7771], ["Si", 0.4118, 0.4437, 0.9289], ["O", 0.3225, 0.8738, 0.9835], ["O", 0.4873, 0.0929, 0.7752], ["O", 0.5316, 0.8212, 0.7732], ["Ga", 0.548, 0.7029, 0.926], ["O", 0.6008, 0.1255, 0.9895], ["O", 0.585, 0.9656, 0.9256], ["Si", 0.2262, 0.3043, 0.5821], ["O", 0.1029, 0.0733, 0.4521], ["O", 0.2883, 0.8208, 0.4671], ["Si", 0.3516, 0.3539, 0.7737], ["O", 0.7387, 0.8299, 0.4934], ["O", 0.7295, 0.0789, 0.6174], ["O", 0.2492, 0.6162, 0.4948], ["O", 0.1243, 0.3614, 0.9389], ["O", 0.3824, 0.0058, 0.8933], ["Ga", 0.7554, 0.04, 0.7409], ["O", 0.9797, 0.5126, 0.7279], ["O", 0.9032, 0.8965, 0.4453], ["O", 0.8306, 0.9817, 0.87], ["O", 0.0456, 0.0756, 0.6456], ["O", 0.672, 0.6502, 0.8971], ["Ga", 0.9893, 0.0122, 0.784], ["O", 0.6322, 0.1321, 0.458], ["O", 0.9988, 0.1861, 0.9689], ["O", 0.7656, 0.6147, 0.4741], ["O", 0.6184, 0.6844, 0.9772], ["O", 0.2633, 0.2751, 0.7487], ["O", 0.8043, 0.0787, 0.9491], ["O", 0.4108, 0.3819, 0.9715], ["Si", 0.5015, 0.9311, 0.8905], ["Si", 0.9237, 0.1559, 0.5283], ["Si", 0.3867, 0.9746, 0.636], ["O", 0.4672, 0.277, 0.4957], ["O", 0.4801, 0.3147, 0.7583], ["O", 0.5142, 0.1581, 0.7027], ["O", 0.7323, 0.3084, 0.6119], ["Ga", 0.798, 0.4651, 0.4806], ["O", 0.0997, 0.548, 0.6463], ["Ga", 0.1564, 0.4763, 0.9051], ["O", 0.5113, 0.5302, 0.4781], ["Si", 0.1422, 0.2723, 0.727], ["O", 0.0404, 0.307, 0.7553], ["O", 0.2776, 0.4141, 0.5061], ["Si", 0.2237, 0.4989, 0.4703], ["O", 0.2723, 0.2043, 0.8847], ["O", 0.8531, 0.0033, 0.6922], ["O", 0.904, 0.8797, 0.8065], ["O", 0.9902, 0.869, 0.5236], ["O", 0.4627, 0.091, 0.6329], ["O", 0.9489, 0.2626, 0.5015], ["O", 0.7793, 0.2041, 0.8292], ["Si", 0.9073, 0.1544, 0.9334], ["O", 0.98, 0.7586, 0.9556], ["O", 0.2462, 0.7941, 0.5427], ["O", 0.8252, 0.5071, 0.5969], ["O", 0.2933, 0.4028, 0.6096], ["O", 0.8791, 0.4159, 0.4384], ["O", 0.2003, 0.4072, 0.8607], ["Si", 0.8997, 0.5593, 0.5622], ["O", 0.7467, 0.7455, 0.7731], ["O", 0.1528, 0.5801, 0.4321], ["O", 0.8845, 0.649, 0.6656], ["O", 0.3528, 0.304, 0.8181], ["Si", 0.2826, 0.7617, 0.9601], ["Ga", 0.7137, 0.0518, 0.8458], ["Si", 0.3052, 0.739, 0.5039], ["O", 0.1706, 0.7103, 0.7389], ["O", 0.8762, 0.182, 0.5724], ["Ga", 0.59, 0.8561, 0.6772], ["O", 0.1449, 0.3589, 0.6893], ["O", 0.1209, 0.1431, 0.7097], ["O", 0.3239, 0.2543, 0.5545], ["O", 0.0606, 0.5931, 0.8905], ["Ga", 0.0143, 0.0127, 0.6944], ["O", 0.7039, 0.9992, 0.7924], ["O", 0.8788, 0.398, 0.661], ["O", 0.4491, 0.1742, 0.938]]}, "structure_after_r2scan": {"lattice_angstrom": [[11.782, 0.0, 0.0], [0.0, 11.782, 0.0], [0.0, 0.0, 34.385]], "sites_fractional": [["Ga", 0.0043, 0.986, 0.422], ["In", 0.2437, 0.2472, 0.4253], ["Ga", 0.0184, 0.4775, 0.4228], ["In", 0.2209, 0.7238, 0.4206], ["Ga", 0.5546, 0.0415, 0.4245], ["In", 0.7632, 0.2585, 0.4291], ["Ga", 0.4644, 0.4848, 0.4303], ["In", 0.7821, 0.7511, 0.4344], ["As", 0.1163, 0.3556, 0.3774], ["As", 0.3966, 0.1285, 0.3874], ["As", 0.1157, 0.869, 0.379], ["As", 0.3916, 0.631, 0.3848], ["As", 0.6075, 0.3746, 0.3893], ["As", 0.8851, 0.1242, 0.386], ["As", 0.6245, 0.8678, 0.3923], ["As", 0.8965, 0.6243, 0.3854], ["Ga", 0.9913, 0.2408, 0.3396], ["In", 0.2572, 0.0029, 0.3433], ["Ga", 0.9958, 0.7468, 0.34], ["In", 0.2546, 0.5019, 0.3433], ["Ga", 0.504, 0.2553, 0.3423], ["In", 0.7484, 0.9968, 0.3441], ["Ga", 0.5033, 0.7544, 0.343], ["In", 0.7482, 0.5017, 0.3459], ["As", 0.1151, 0.125, 0.2998], ["As", 0.385, 0.375, 0.2998], ["As", 0.1151, 0.625, 0.2998], ["As", 0.385, 0.875, 0.2998], ["As", 0.6151, 0.125, 0.2998], ["As", 0.885, 0.375, 0.2998], ["As", 0.6151, 0.625, 0.2998], ["As", 0.885, 0.875, 0.2998], ["Ga", 0.0, 0.0, 0.257], ["In", 0.25, 0.25, 0.257], ["Ga", 0.0, 0.5, 0.257], ["In", 0.25, 0.75, 0.257], ["Ga", 0.5, 0.0, 0.257], ["In", 0.75, 0.25, 0.257], ["Ga", 0.5, 0.5, 0.257], ["In", 0.75, 0.75, 0.257], ["As", 0.1151, 0.375, 0.2142], ["As", 0.385, 0.125, 0.2142], ["As", 0.1151, 0.875, 0.2142], ["As", 0.385, 0.625, 0.2142], ["As", 0.6151, 0.375, 0.2142], ["As", 0.885, 0.125, 0.2142], ["As", 0.6151, 0.875, 0.2142], ["As", 0.885, 0.625, 0.2142], ["Ga", 0.0, 0.25, 0.1713], ["In", 0.25, 0.0, 0.1713], ["Ga", 0.0, 0.75, 0.1713], ["In", 0.25, 0.5, 0.1713], ["Ga", 0.5, 0.25, 0.1713], ["In", 0.75, 0.0, 0.1713], ["Ga", 0.5, 0.75, 0.1713], ["In", 0.75, 0.5, 0.1713], ["As", 0.1151, 0.125, 0.1285], ["As", 0.385, 0.375, 0.1285], ["As", 0.1151, 0.625, 0.1285], ["As", 0.385, 0.875, 0.1285], ["As", 0.6151, 0.125, 0.1285], ["As", 0.885, 0.375, 0.1285], ["As", 0.6151, 0.625, 0.1285], ["As", 0.885, 0.875, 0.1285], ["Ga", 0.999, 0.9992, 0.0879], ["In", 0.2482, 0.2502, 0.0842], ["Ga", 0.9983, 0.4999, 0.0854], ["In", 0.2458, 0.7553, 0.0848], ["Ga", 0.4964, 0.0039, 0.0845], ["In", 0.7388, 0.2632, 0.0866], ["Ga", 0.5015, 0.4976, 0.0877], ["In", 0.75, 0.7524, 0.0848], ["As", 0.1129, 0.379, 0.0397], ["As", 0.3925, 0.139, 0.0409], ["As", 0.1137, 0.8893, 0.0414], ["As", 0.3822, 0.6143, 0.0476], ["As", 0.6162, 0.394, 0.0408], ["As", 0.8732, 0.1213, 0.0515], ["As", 0.6068, 0.8723, 0.0418], ["As", 0.8933, 0.6304, 0.0411], ["Ga", 0.9653, 0.2607, 0.0108], ["In", 0.2645, 0.0048, 0.0003], ["Ga", 0.0412, 0.7311, 0.0014], ["In", 0.2654, 0.4925, 0.9974], ["Ga", 0.5253, 0.2567, 0.9937], ["In", 0.7352, 0.017, 0.0048], ["Ga", 0.484, 0.7396, 0.0026], ["In", 0.7216, 0.56, 0.9985], ["O", 0.3562, 0.9075, 0.5927], ["O", 0.1799, 0.6581, 0.8205], ["O", 0.3151, 0.4252, 0.4375], ["O", 0.453, 0.85, 0.6589], ["Si", 0.3293, 0.0887, 0.91], ["O", 0.4135, 0.432, 0.6919], ["O", 0.6855, 0.1681, 0.7479], ["O", 0.8643, 0.3595, 0.7816], ["Si", 0.8791, 0.7269, 0.7873], ["Ga", 0.1772, 0.0651, 0.4972], ["Ga", 0.7331, 0.6832, 0.5207], ["O", 0.6347, 0.2873, 0.9518], ["Si", 0.6438, 0.7675, 0.7468], ["O", 0.8917, 0.0877, 0.7611], ["Ga", 0.0642, 0.7262, 0.913], ["O", 0.1022, 0.4059, 0.473], ["O", 0.6619, 0.8908, 0.7211], ["Si", 0.2529, 0.9057, 0.562], ["O", 0.6139, 0.6115, 0.5415], ["Ga", 0.5278, 0.4324, 0.6556], ["Si", 0.3476, 0.273, 0.5113], ["O", 0.5568, 0.9448, 0.8465], ["Ga", 0.0331, 0.3663, 0.518], ["Si", 0.9411, 0.9033, 0.8519], ["O", 0.8519, 0.6692, 0.5567], ["Ga", 0.974, 0.7442, 0.65], ["Ga", 0.0481, 0.5963, 0.8364], ["O", 0.0326, 0.542, 0.5771], ["O", 0.1917, 0.6669, 0.9874], ["O", 0.114, 0.34, 0.5616], ["O", 0.4604, 0.537, 0.6242], ["Ga", 0.2946, 0.3684, 0.6695], ["Si", 0.7569, 0.1593, 0.5907], ["O", 0.5217, 0.4931, 0.9229], ["O", 0.171, 0.1867, 0.6102], ["Ga", 0.6249, 0.2147, 0.5047], ["Ga", 0.1119, 0.1829, 0.9256], ["Ga", 0.8732, 0.9006, 0.4978], ["O", 0.4677, 0.769, 0.8867], ["Ga", 0.0167, 0.4536, 0.6788], ["O", 0.0669, 0.4784, 0.7961], ["O", 0.8384, 0.3376, 0.9916], ["Si", 0.3008, 0.2996, 0.8602], ["O", 0.0022, 0.8, 0.8722], ["Si", 0.076, 0.7776, 0.7329], ["Ga", 0.1991, 0.1105, 0.6595], ["O", 0.1322, 0.9373, 0.5851], ["O", 0.0273, 0.0008, 0.8344], ["Ga", 0.5464, 0.9385, 0.7927], ["O", 0.0716, 0.9202, 0.7452], ["O", 0.0818, 0.7224, 0.6107], ["O", 0.9916, 0.1102, 0.9007], ["O", 0.4263, 0.4966, 0.5518], ["O", 0.9105, 0.4721, 0.5228], ["O", 0.6469, 0.1256, 0.8861], ["O", 0.4007, 0.3437, 0.8894], ["O", 0.6259, 0.6872, 0.7062], ["Si", 0.7934, 0.3989, 0.6306], ["O", 0.5273, 0.2842, 0.6396], ["Si", 0.465, 0.1784, 0.6594], ["Ga", 0.5828, 0.0873, 0.9337], ["Si", 0.3655, 0.507, 0.593], ["O", 0.9056, 0.6328, 0.8187], ["Ga", 0.7235, 0.254, 0.8738], ["Si", 0.494, 0.582, 0.5213], ["O", 0.8311, 0.2576, 0.9192], ["O", 0.4012, 0.6739, 0.9562], ["O", 0.271, 0.1886, 0.4826], ["Si", 0.5407, 0.1712, 0.7471], ["O", 0.316, 0.4639, 0.7707], ["O", 0.9187, 0.8601, 0.6178], ["Ga", 0.0591, 0.0798, 0.5934], ["O", 0.6845, 0.1699, 0.5517], ["O", 0.8529, 0.0503, 0.5059], ["Si", 0.653, 0.4943, 0.9034], ["Ga", 0.017, 0.826, 0.5748], ["O", 0.4221, 0.7004, 0.5189], ["O", 0.2549, 0.5888, 0.592], ["O", 0.6894, 0.4804, 0.6542], ["O", 0.2725, 0.9776, 0.6601], ["Ga", 0.8022, 0.9345, 0.6425], ["O", 0.7458, 0.4689, 0.9403], ["O", 0.2091, 0.7773, 0.9221], ["O", 0.7115, 0.3307, 0.4835], ["O", 0.2235, 0.0748, 0.9423], ["O", 0.9567, 0.7274, 0.7483], ["O", 0.3277, 0.2117, 0.6653], ["O", 0.2762, 0.9918, 0.5272], ["O", 0.0646, 0.1008, 0.5372], ["Si", 0.7621, 0.3333, 0.9535], ["Ga", 0.8111, 0.2172, 0.7814], ["O", 0.677, 0.3978, 0.8717], ["Si", 0.1261, 0.5904, 0.6071], ["Si", 0.9864, 0.4058, 0.7667], ["O", 0.7125, 0.7962, 0.6464], ["O", 0.288, 0.4894, 0.9338], ["Ga", 0.7348, 0.6382, 0.6672], ["O", 0.0545, 0.8193, 0.687], ["Ga", 0.2072, 0.5742, 0.7782], ["Si", 0.4072, 0.4151, 0.9293], ["O", 0.3391, 0.8498, 0.9847], ["O", 0.4895, 0.0677, 0.7719], ["O", 0.533, 0.7952, 0.7717], ["Ga", 0.5383, 0.6809, 0.9226], ["O", 0.5908, 0.1071, 0.9873], ["O", 0.5646, 0.9351, 0.9239], ["Si", 0.2224, 0.2878, 0.5822], ["O", 0.1036, 0.0678, 0.4518], ["O", 0.2711, 0.7988, 0.4708], ["Si", 0.358, 0.3337, 0.7735], ["O", 0.7413, 0.8177, 0.4945], ["O", 0.7336, 0.0502, 0.6182], ["O", 0.2379, 0.5927, 0.5007], ["O", 0.113, 0.3326, 0.9356], ["O", 0.3674, 0.9751, 0.8872], ["Ga", 0.757, 0.0149, 0.7411], ["O", 0.9798, 0.4816, 0.7279], ["O", 0.9079, 0.8833, 0.4456], ["O", 0.8232, 0.9477, 0.8691], ["O", 0.0446, 0.0539, 0.6468], ["O", 0.6596, 0.6248, 0.8933], ["Ga", 0.9914, 0.9885, 0.7848], ["O", 0.6389, 0.1251, 0.458], ["O", 0.9938, 0.1656, 0.9688], ["O", 0.7652, 0.6038, 0.4749], ["O", 0.6097, 0.6805, 0.9735], ["O", 0.2749, 0.2556, 0.7458], ["O", 0.8009, 0.0523, 0.9495], ["O", 0.4109, 0.3561, 0.9721], ["Si", 0.4875, 0.9025, 0.8867], ["Si", 0.9311, 0.137, 0.5282], ["Si", 0.3858, 0.9497, 0.6363], ["O", 0.4787, 0.259, 0.5027], ["O", 0.4877, 0.2937, 0.7601], ["O", 0.5179, 0.1468, 0.7013], ["O", 0.75, 0.2763, 0.616], ["Ga", 0.8032, 0.4561, 0.481], ["O", 0.1162, 0.5351, 0.6497], ["Ga", 0.153, 0.4502, 0.9048], ["O", 0.507, 0.5265, 0.4788], ["Si", 0.1503, 0.2501, 0.7273], ["O", 0.053, 0.2849, 0.7571], ["O", 0.287, 0.3936, 0.5065], ["Si", 0.2252, 0.4801, 0.4723], ["O", 0.2605, 0.1773, 0.8804], ["O", 0.8546, 0.9769, 0.6936], ["O", 0.9051, 0.8547, 0.8052], ["O", 0.9907, 0.8486, 0.5257], ["O", 0.4655, 0.0637, 0.6333], ["O", 0.9323, 0.2557, 0.507], ["O", 0.7703, 0.1769, 0.8303], ["Si", 0.8999, 0.1324, 0.9344], ["O", 0.9749, 0.7354, 0.9552], ["O", 0.2289, 0.7784, 0.5458], ["O", 0.821, 0.4759, 0.5931], ["O", 0.2937, 0.3844, 0.6099], ["O", 0.8837, 0.4053, 0.439], ["O", 0.1978, 0.387, 0.8592], ["Si", 0.9014, 0.5445, 0.5635], ["O", 0.7502, 0.7213, 0.7705], ["O", 0.1479, 0.5678, 0.4367], ["O", 0.8859, 0.6278, 0.6645], ["O", 0.3506, 0.2815, 0.8173], ["Si", 0.2806, 0.7445, 0.9596], ["Ga", 0.7083, 0.0244, 0.8464], ["Si", 0.2893, 0.7187, 0.5078], ["O", 0.176, 0.6893, 0.7396], ["O", 0.8975, 0.1403, 0.5765], ["Ga", 0.5884, 0.828, 0.6762], ["O", 0.149, 0.3426, 0.6897], ["O", 0.1266, 0.1243, 0.7092], ["O", 0.3186, 0.2317, 0.5557], ["O", 0.065, 0.5739, 0.8907], ["Ga", 0.0161, 0.9877, 0.6946], ["O", 0.7029, 0.973, 0.7915], ["O", 0.9018, 0.3766, 0.657], ["O", 0.4347, 0.1438, 0.9319]]}, "definitions": "The barrier for holes is the channel's valence edge less the insulator's, and that for electrons is the insulator's conduction edge less the channel's. By our own rule, the glass's valence edge passes over one filled level for every 20 anions, which in oxides usually puts it 0.2 to 0.7 eV under the highest, and with nitrogen can put it further. Its conduction edge passes over up to as many empty levels that are spread over fewer than ten atoms.", "run_times": ["r²SCAN and HSE06 on the channel's crystal in our DFT code (8 atoms): 279 s on 16 vCPUs (AMD EPYC).", "melt, quench and vibrations of the glass with PET-MAD, 6 runs (121 atoms): 2,472 to 2,570 s each on 4 vCPUs (AMD EPYC).", "r²SCAN relaxation of the glass in our DFT code, 6 runs (121 atoms): 271 to 536 s each on 16 vCPUs (AMD EPYC, Intel Xeon).", "levels of the glass in our DFT code, once with HSE06 and twice with dielectric-dependent PBE0, 6 runs (121 atoms): 306 to 722 s each on 16 vCPUs (AMD EPYC).", "melt and quench of the insulator on the channel with PET-MAD, 10 runs (265 atoms): 557 to 1,673 s each on 16 vCPUs (AMD EPYC, Intel Xeon).", "r²SCAN relaxation of the stack in our DFT code, 10 runs (265 atoms): 270 to 821 s each on 16 vCPUs (AMD EPYC, Intel Xeon)."]}